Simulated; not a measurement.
{"property": "XPS core-level shifts at a defect", "host": "wurtzite GaN", "formula": "GaN", "space_group": "P6_3mc", "defect": "Zn on a site of Ga next to an interstitial Be", "symbol": "Zn_Ga–Be_i(+1)", "charge": 1, "series": ["Core-level shifts of Be in wurtzite GaN", "Core-level shifts of Zn in wurtzite GaN", "Core-level shifts of the host's atoms around a guest on a site of Ga next to an interstitial Be in wurtzite GaN"], "method": "Every value is calculated by DFT, and not measured, in the plane-wave PAW program VASP 6.6.1. The cell has 156 sites, on a lattice from r²SCAN in our DFT code, with one mean-value k-point, a cutoff of 410 eV, a finer grid for the density than usual and the PAW files Be_GW, Ga_d_GW, N and Zn. The start is the lowest state of this charge in an earlier search of many sites, shapes and spins, in r²SCAN and HSE06. Its relaxation is in the meta-GGA r²SCAN, as a closed shell. That state's bonds, charges and core levels are used to choose at most three atoms, within 5.5 Å of the defect. On that structure, r²SCAN, the screened hybrid HSE06 and the GGA PBEsol give each one's binding energy as the difference of two total energies (ΔSCF), without and with a whole core hole. Its electron leaves the cell, the valence electrons relax, and the atoms and the other core electrons are held. The hole has no spin, and there is no spin–orbit coupling. Such an energy holds a constant of the PAW file, so only its shift is given, from a reference in the same supercell. Our own code aligns each cell with the perfect one by its far atoms' core levels, and takes out the potential of a charged defect's images, as Kumagai and Oba's point charges (Phys. Rev. B 89, 195205) in the crystal's calculated static permittivity. Bader charges are from critic2, with the smooth valence density summed in the whole density's basins, so they can differ from all-electron ones. The warm-ups start from neutral atoms' density, which in a charged cell draws a harmless warning from VASP's mixer (BRMIX).", "definitions": "A positive shift is to a higher binding energy. It's that between two peaks of one sample, with one Fermi level, in the limit of few defects. A defect that moves the Fermi level also moves all the peaks together, which isn't counted. A charged defect's own potential is counted, with no screening by free carriers or by a nearby defect of the other sign. The initial-state part is from the Kohn–Sham core level in the ground state, and the screening part is the rest, which is negative where the electrons screen the hole better than at the reference. The final state is the one that an SCF with a closed shell reached, and there are no satellites, widths or intensities. Few atoms lie beside a dilute defect, so a shift doesn't show that its peak could be seen. A small v is a vacancy.", "lab_check": "This method missed its lab check, whose mark was a mean miss of 25%. On 36 shifts of a host's atom with one or two known bonds changed, r²SCAN's mean miss was 0.63 eV, or 56% of the measured shifts' mean size (59% in HSE06 and 52% in PBEsol). Of the 34 that were measured at 0.3 eV or more, it gave 33 the right sign and 1 almost no shift, but it gave the smaller shift of Si–H in silicon the wrong sign. All are lines of O, C, Si, Ge or As, so no metal's line was checked, and none was measured at a lone defect in a bulk crystal. They are of the same bond at a surface, at an interface or in a film, where its strain, screening and charge differ. Our shift was too large in 13 of the 14 where our defect was charged (mostly O–H), and too small in 15 of the 22 where it was neutral. On 6 shifts between two forms of a guest, mostly in heavily doped or implanted samples, r²SCAN's mean miss was 2.55 eV (89%), with every sign right. Most of that miss is from two shifts in SiO₂ between forms of opposite charge, which it made about 2.5 times too large.", "known_error": "In our tests in r²SCAN, a cell about twice as large moved 35 shifts at 16 charged defects by a mean 0.02 eV (1.5% of their mean size) and at most 0.08, and 12 shifts at 6 neutral ones by a mean 0.04 eV (6%) and at most 0.15, at a deep defect in silicon. A cutoff of 600 eV with harder PAW files for the light elements moved 20 shifts by a mean 0.01 eV (0.7%). Like atoms' core levels in the perfect cells differ by up to 0.04 eV, and mostly by under 0.01, so a shift of under 0.1 eV means little. Searching 61 defects again, with three times the random moves, found a lower state at 7 of their 183 stable charges (4%).", "notes": ["For Be 1s, r²SCAN's initial-state shifts are rough, and so are its screening parts. The whole shifts aren't affected."], "lines": [{"line": "Be 1s", "atom": "Be1", "which": "the defect's own Be", "neighbours_in_r²SCAN": "3 N at 1.65 to 1.75 Å, 1 Zn at 2.23 Å and 4 Ga at 2.27 to 2.61 Å", "Bader_charge_in_r²SCAN_e": 1.68, "against": "the line of Be_Ga(-1) in the same crystal", "shift_eV": {"r²SCAN": 2.16, "HSE06": 2.26, "PBEsol": 2.1}, "agreement_between_methods": "The three methods agree on the sign. They span 0.16 eV, or 7% of their mean size.", "alignment_and_images_included_in_r²SCAN_eV": 0.71, "reference_sites_in_r²SCAN": [{"neighbours": "4 N at 1.82 to 1.83 Å", "Bader_charge_e": 1.71}]}, {"line": "Zn 2p", "atom": "Zn2", "which": "the defect's own Zn", "neighbours_in_r²SCAN": "4 N at 1.91 to 2.16 Å and 1 Be at 2.23 Å", "Bader_charge_in_r²SCAN_e": 1.05, "against": "the line of Zn_Ga(-1) in the same crystal", "shift_eV": {"r²SCAN": 1.57, "HSE06": 1.59, "PBEsol": 1.52}, "agreement_between_methods": "The three methods agree on the sign. They span 0.07 eV, or 4% of their mean size.", "parts_in_r²SCAN_eV": {"initial_state": 1.7, "screening": -0.13}, "alignment_and_images_included_in_r²SCAN_eV": 0.69, "reference_sites_in_r²SCAN": [{"neighbours": "4 N at 2.02 Å", "Bader_charge_e": 1.1}]}, {"line": "N 1s", "atom": "N4", "which": "the N whose bonds the defect changes most, or one of several such, which is on or near a site of its own, 1.7 Å from the nearest part of the defect", "neighbours_in_r²SCAN": "1 Be at 1.66 Å, 3 Ga at 1.99 to 2.04 Å and 1 Zn at 2.16 Å", "Bader_charge_in_r²SCAN_e": -1.84, "against": "the line of N in the perfect crystal", "shift_eV": {"r²SCAN": 0.69, "HSE06": 0.71, "PBEsol": 0.65}, "agreement_between_methods": "The three methods agree on the sign. They span 0.06 eV, or 9% of their mean size.", "parts_in_r²SCAN_eV": {"initial_state": 0.71, "screening": -0.02}, "alignment_and_images_included_in_r²SCAN_eV": 0.32, "reference_sites_in_r²SCAN": [{"neighbours": "4 Ga at 1.95 Å", "Bader_charge_e": -1.61}]}], "structure_in_r²SCAN": {"shape": "One Be lies between the sites, with 3 N at 1.65 to 1.75 Å, 1 Zn at 2.23 Å and 4 Ga at 2.27 to 2.61 Å. One Zn lies 0.32 Å from a 4-fold site of Ga, with 4 N at 1.91 to 2.16 Å and 1 Be at 2.23 Å. Those two atoms are 2.23 Å apart.", "largest_force_eV_per_Å": 0.03, "triplet_above_the_closed_shell_at_this_structure_and_k_point_eV": 3.11, "nearest_and_most_shifted_atoms": {"columns": "atom, x, y and z (Å from the defect's middle), Bader charge (e), and initial-state shift (eV; Be 1s, Ga 2p, N 1s and Zn 2p) from its own site in the perfect crystal, or for one of the defect's own atoms from its reference", "rows": ["Zn2 -0.870 0.503 0.484 +1.05 +1.70", "N3 -0.487 -1.441 -0.367 -1.84 +0.70", "N4 1.006 1.143 -0.364 -1.84 +0.71", "N5 2.378 -1.371 -0.341 -1.82 +1.03", "N6 -2.351 1.358 -0.376 -1.59 -0.06", "N7 -0.644 0.376 2.401 -1.59 +0.00", "Ga8 0.943 -2.584 0.416 +1.58 +0.86", "Ga9 2.710 0.478 0.417 +1.58 +0.86", "Ga10 0.961 1.309 -2.359 +1.60 +0.56", "Ga11 -0.656 -1.487 -2.363 +1.60 +0.56", "Ga12 2.552 -1.469 -2.357 +1.60 +0.61", "Ga13 -2.246 1.298 2.947 +1.61 +0.15", "Ga14 -2.262 3.144 0.309 +1.62 +0.13", "Ga15 -3.859 0.394 0.304 +1.62 +0.13", "N16 -0.645 0.373 -2.933 -1.61 +0.41", "Ga17 0.946 3.069 0.301 +1.63 +0.61", "Ga18 4.109 -2.371 0.303 +1.62 +0.75"]}, "references": {"Be_Ga(-1)": "One Be lies on a 4-fold site of Ga, with 4 N at 1.82 to 1.83 Å.", "Zn_Ga(-1)": "One Zn lies on a 4-fold site of Ga, with 4 N at 2.02 Å."}, "primitive_cell_Å": ["3.1839 0.0000 0.0000", "-1.5920 2.7574 0.0000", "0.0000 0.0000 5.1846"], "supercell_matrix": [[3, -1, 1], [-2, -3, 2], [1, -2, -2]], "nearest_image_Å": 12.6}, "run_times": ["r²SCAN relaxation in VASP, with core levels and a triplet's single point, 3 runs (156 to 157 atoms): 846 to 1,076 s each on 16 vCPUs (AMD EPYC, Intel Xeon).", "r²SCAN relaxation of the perfect cell in VASP, with core levels (156 atoms): 701 s on 16 vCPUs (AMD EPYC).", "r²SCAN single point in VASP, and its Bader charges in critic2, 4 runs (156 to 157 atoms): 556 to 659 s each on 16 vCPUs (AMD EPYC, Intel Xeon).", "r²SCAN single points without a core hole and with each, in VASP, from a semilocal warm-up, 4 runs (156 to 157 atoms): 855 to 1,686 s each on 16 vCPUs (AMD EPYC, Intel Xeon).", "HSE06 single point without a core hole, in VASP, from a semilocal warm-up, 4 runs (156 to 157 atoms): 2,185 to 3,522 s each on 16 vCPUs (AMD EPYC, Intel Xeon).", "HSE06 single point with a core hole, in VASP, from a semilocal warm-up, 6 runs (156 to 157 atoms): 1,786 to 4,526 s each on 16 vCPUs (AMD EPYC, Intel Xeon).", "PBEsol single points without a core hole and with each, in VASP, from a semilocal warm-up, 4 runs (156 to 157 atoms): 486 to 992 s each on 16 vCPUs (AMD EPYC, Intel Xeon).", "PBEsol single point without a core hole, in VASP, from a semilocal warm-up (156 atoms): 181 s on 16 vCPUs (Intel Xeon)."]}